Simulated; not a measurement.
{"formula": "Ti5Sb", "space_group": "P-62m", "property": "relaxed structure and formation energy", "method": {"name": "r²SCAN", "program": "dft", "known_error": "On alloys and other crystals with few anions or none in our tests, it missed measured formation enthalpies by 0.05 eV per atom and volumes by 1.5% on average. Its competing phases and elements may have used any of our builds. Put on one zero, their energies agreed within 0.13 meV per atom in nine of ten, but about one magnetic run in fifty ended in another state."}, "notes": ["A learned potential took the relaxation's first steps, and DFT finished it. No distortion of lower symmetry was looked for, except any that an order of spins or orbitals brings, so the crystal may be unstable against one.", "The values with spin–orbit coupling rest on a further run, with no atom moved and the spins started along c. All the others leave it out.", "The hull is built from a list of measured and predicted phases of these elements, in the same method. Most of those were relaxed by a learned potential and then loosely by DFT, which in a few left the potential's cell as it was.", "In our tests the cohesive energies of 22 transition metals missed by 0.4 eV per atom on average, and a compound carries its elements' errors in proportion.", "The states at the Fermi level are averaged over about 0.1 eV.", "A label such as Ti1 counts that element's sites, in the structure's order.", "The formation energy is relative to ω-Ti (lower in r²SCAN than its usual form) and rhombohedral Sb."], "caution": "Some of these results are doubtful; see the notes after them.", "structure": {"cell": {"a": 5.07, "c": 4.773}, "sites": [["Ti", "2c", "1/3", "2/3", 0], ["Ti", "3g", 0.3192, 0, 0.5], ["Sb", "1a", 0, 0, 0]], "relaxed_in": "r²SCAN", "before_relaxation": {"source": "a calculated one from the Open Quantum Materials Database", "space_group": "P-62m", "cell": {"a": 5.066, "c": 4.732}, "sites": [["Ti", "2c", "1/3", "2/3", 0], ["Ti", "3g", 0.3247, 0, 0.5], ["Sb", "1a", 0, 0, 0]]}}, "values": {"formation_energy_eV_per_atom": -0.203, "energy_above_hull_meV_per_atom": 92, "cohesive_energy_eV_per_atom": 4.53, "band_gap_eV": 0.0, "states_at_fermi_level_per_eV_per_atom": 1.0, "unenhanced_sommerfeld_coefficient_mJ_per_K2_per_mol_of_atoms": 2.36, "density_g_per_cm3": 5.64, "volume_Å3_per_atom": 17.71, "magnetic_order": "ferrimagnetic", "kind_of_order_is_decided_in_this_method": true, "net_moment_μB_per_formula_unit": 0.04, "formation_energy_with_spin_orbit_eV_per_atom": -0.202, "band_gap_with_spin_orbit_eV": 0.0, "states_at_fermi_level_with_spin_orbit_per_eV_per_atom": 1.0, "dimensions_of_bonding": 3, "is_polar": false, "nearest_neighbours_Å": {"Ti–Ti": 2.8, "Ti–Sb": 2.88}, "neighbours": {"Ti1": "9 Ti (3 at 2.93 and 6 at 2.95 Å) and 3 Sb at 2.93 Å [anticuboctahedron]", "Ti2": "10 Ti (2 at 2.80, 4 at 2.95 and 4 at 2.99 Å) and 2 Sb at 2.88 Å [anticuboctahedron]", "Sb": "12 Ti (6 at 2.88 and 6 at 2.93 Å) [anticuboctahedron]"}, "lowest_mixture_of_other_formulas": [{"formula": "Ti3Sb", "space_group": "Pm-3n", "share_of_atoms": 0.667, "formation_energy_eV_per_atom": -0.444, "structure_is_from": "the Materials Project"}, {"formula": "Ti", "share_of_atoms": 0.333}], "energy_above_that_mixture_meV_per_atom": 92}, "notes_on_the_results": {"notes": ["Another structure of this formula, one from Alexandria in space group Cmmm, lies 65 meV per atom below the crystal. That structure has a formation energy of −0.268 eV per atom and 17.9 Å³ per atom, and is listed with 6 atoms in its primitive cell. On its own mesh of k-points, that structure's gap is zero in r²SCAN (a full calculation may find another magnetic order).", "DFT often gives a metal weak moments that the real one lacks, so this one's may not be real."]}, "run_times": {"relaxation_and_ground_state": ["The learned potential PET-MAD, first guess at the structure, which DFT may not use (6 atoms): 12 s on 4 vCPUs (AMD EPYC).", "r²SCAN single point, 14 runs: from 7 s (6 atoms, 392 k-points, light settings) to 82 s (12 atoms, 192 k-points, spin-polarised, light settings) on 4 vCPUs (Intel Xeon), summing to 7.8 min.", "r²SCAN relaxation (6 atoms, 8×8×8 k-mesh, spin-polarised, 5 steps): 18 s on 16 vCPUs (Intel Xeon).", "r²SCAN single point with band energies (6 atoms, 1,100 k-points, bands at 188 k-points, spin-polarised): 33 s on 16 vCPUs (Intel Xeon).", "r²SCAN single point with density of states (6 atoms, 6×6×6 k-mesh, 12×12×12 k-mesh for the density of states, spin-polarised): 24 s on 4 vCPUs (Intel Xeon).", "r²SCAN+SOC single point with density of states (6 atoms, 6×6×6 k-mesh, 12×12×12 k-mesh for the density of states): 19 s on 16 vCPUs (AMD EPYC).", "Together these used 52 vCPU-minutes."]}}